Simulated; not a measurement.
{"formula": "Al2Si2O7", "space_group": "C2/c", "property": "Seebeck coefficient against doping and temperature", "of": {"carriers": "electrons"}, "method": {"name": "Boltzmann equation at a constant relaxation time, on HSE06's bands with spin–orbit coupling, as our own script fitted them to its levels and r²SCAN's", "program": "The DFT code and BoltzTraP2 26.3.1"}, "notes": ["BoltzTraP2 interpolated the bands from 157 k-points that symmetry leaves distinct, and misses further points near the edges by about 1 meV.", "Each mass is that of one parabolic band with as many electrons and the same conductivity or Seebeck coefficient.", "The values without an axis are for grains of all orientations side by side. In so low a symmetry the axes are the conductivity's principal ones, which are found anew at each doping and temperature.", "While one sign of carrier conducts, the coefficient depends on how the relaxation time changes with energy, and not on its length. The second set of values has scattering in proportion to the density of states, which in doped crystals missed measurements by more, nearly always falling short, and sometimes had the wrong sign.", "The highest power factor is sought among the dopings of 10¹⁷ to 10²¹ per cm³ that give the coefficient the carriers' own sign, and leave the Fermi level within 0.5 eV of the gap.", "Doping only moves the Fermi level in the static crystal's bands, which is crude at 10²¹ per cm³. Phonon drag and polarons are left out, and whether the crystal can be so doped or so heated isn't calculated.", "The remaining notes are on the crystal's structure and ground state.", "The gap in r²SCAN is typically 20 to 30% too narrow, by our tests."], "caution": "Some of these results are doubtful; see the notes after them.", "values": {"net_doping_per_cm3": [1e+18, 1e+19, 1e+20, 1e+21], "seebeck_coefficient_microvolt_per_K": {"300 K": [-386, -197, -60, null], "600 K": [-476, -281, -111, null], "900 K": [-529, -333, -152, null]}, "seebeck_coefficient_with_scattering_by_density_of_states_microvolt_per_K": {"300 K": [-338, -156, -39, null], "600 K": [-428, -236, -78, null], "900 K": [-480, -285, -111, null]}, "seebeck_coefficient_by_axis_microvolt_per_K": {"best conducting": {"300 K": [-386, -197, -60, null], "600 K": [-476, -281, -112, null], "900 K": [-530, -333, -152, null]}, "second": {"300 K": [-386, -197, -60, null], "600 K": [-476, -281, -111, null], "900 K": [-529, -333, -152, null]}, "third": {"300 K": [-386, -197, -60, null], "600 K": [-476, -281, -111, null], "900 K": [-529, -332, -151, null]}}, "conductivity_over_relaxation_time_1e18_per_ohm_m_s": {"300 K": [0.064, 0.64, 6.2, null], "600 K": [0.063, 0.63, 6.1, null], "900 K": [0.061, 0.61, 6.0, null]}, "conductivity_over_relaxation_time_by_axis_1e18_per_ohm_m_s": {"best conducting": {"300 K": [0.065, 0.64, 6.2, null], "600 K": [0.063, 0.63, 6.2, null], "900 K": [0.062, 0.62, 6.1, null]}, "second": {"300 K": [0.064, 0.64, 6.2, null], "600 K": [0.063, 0.63, 6.1, null], "900 K": [0.061, 0.61, 6.0, null]}, "third": {"300 K": [0.064, 0.63, 6.1, null], "600 K": [0.062, 0.62, 6.0, null], "900 K": [0.061, 0.61, 5.9, null]}}, "fermi_level_above_the_conduction_band_bottom_eV": {"300 K": [-0.05, 0.02, 0.17, null], "600 K": [-0.16, -0.03, 0.16, null], "900 K": [-0.28, -0.1, 0.14, null]}, "conductivity_mass_in_electron_masses": {"300 K": [0.44, 0.44, 0.46, null], "600 K": [0.45, 0.45, 0.46, null], "900 K": [0.46, 0.46, 0.47, null]}, "seebeck_mass_in_electron_masses": {"300 K": [0.43, 0.43, 0.44, null], "600 K": [0.44, 0.44, 0.44, null], "900 K": [0.44, 0.44, 0.44, null]}, "highest_power_factor_over_relaxation_time_1e10_W_per_m_K2_s": {"300 K": 2.8, "600 K": 7.6, "900 K": 14}, "doping_at_that_power_factor_per_cm3": {"300 K": 3e+19, "600 K": 7e+19, "900 K": 1e+20}, "seebeck_coefficient_at_that_power_factor_microvolt_per_K": {"300 K": -129, "600 K": -133, "900 K": -134}, "gap_of_these_bands_eV": 7.19}, "structure": {"cell": {"a": 6.91, "b": 7.656, "c": 9.4, "beta": 111.5}, "sites": [["Al", "8f", 0.1753, 0.0743, 0.4782], ["Si", "8f", 0.2386, 0.2533, 0.7953], ["O", "4e", 0, 0.6817, 0.25], ["O", "8f", 0.1078, 0.0901, 0.1055], ["O", "8f", 0.2144, 0.4209, 0.106], ["O", "8f", 0.2192, 0.2685, 0.366]], "relaxed_in": "r²SCAN", "starting_structure": "a calculated one from the Materials Project"}, "ground_state": {"method": "r²SCAN", "program": "dft", "energy_above_hull_meV_per_atom": 8, "magnetic_order": "none"}, "notes_on_the_results": {"notes": ["The bands are r²SCAN's, corrected by a fit to HSE06's own levels at 39 k-points. Near the edges the fit misses a point that is left out of it by about 2 meV, on average.", "The bands have a gap of 7.19 eV, against a gap of 6.07 eV in r²SCAN with spin–orbit coupling.", "Within 0.3 eV of their bottom, the conduction bands have minima at Γ (one valley).", "A null Seebeck coefficient at one doping is where the Fermi level would lie over 0.5 eV beyond the gap, which wasn't calculated."], "on_the_method": {"known_error": "In our only tests with gaps over 1 eV in r²SCAN, on three oxides and TiCoSb, whose gaps reach 2.2 eV, it fell short of all 14 measured coefficients, typically by a third."}}, "run_times": {"this_property": ["r²SCAN+SOC single point with band energies, 5 runs (22 atoms, 45 k-points): from 10 s (bands at 4 k-points) to 35 s (bands at 84 k-points) on 16 vCPUs (AMD EPYC), summing to 1.8 min.", "Gaussian-process model of a hybrid's correction to the bands, 3 runs: 2 s each on 4 vCPUs (AMD EPYC), summing to 6 s.", "HSE06+SOC single point with band energies, 2 runs (22 atoms, 18 k-points, light settings): 1.9 min (bands at 13 k-points) and 3.3 min (bands at 18 k-points) on 16 vCPUs (AMD EPYC).", "BoltzTraP2, band interpolation and Boltzmann transport (22 atoms, 11 bands, 157 irreducible k-points): 8 s on 4 vCPUs (AMD EPYC).", "BoltzTraP2, band interpolation and search for valleys (22 atoms, 11 bands, 157 irreducible k-points): 4 s on 4 vCPUs (AMD EPYC).", "Together these used 1.9 vCPU-hours."]}}